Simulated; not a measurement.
{"formula": "PtS", "space_group": "P4_2/m", "property": "phonon spectrum", "method": {"name": "harmonic phonons by finite displacements in r²SCAN", "program": "The DFT code for the forces and phonopy 4.13 for the interpolation, with our own scripts for the force constants and sums", "known_error": "In our tests of r²SCAN on insulators without moments, the highest optical frequency at Γ, without any longitudinal shift, was typically 1.3% from the measured one (91 crystals) and the entropy at 298 K 1.2% (62), with nine in ten within about 6 and 4%, but one soft polar mode was 30% too low."}, "notes": ["The force constants are from frozen waves at 6 distinct wavevectors, on a superlattice that is at least 12 Å across.", "The LO–TO splitting is from Born charges and ε∞ found by perturbation theory with r²SCAN.", "The sums over the modes are given whether or not the crystal survives to each temperature, and leave out anharmonicity and thermal expansion.", "An instability between the calculated wavevectors could be missed, as could a weak one to a uniform strain.", "The Debye temperature is that of a Debye spectrum with the same mean frequency, and can lie far from the usual one, which rests on the sound waves.", "The dispersion's lines are in the reciprocal axes of the conventional cell, and run from Γ up to the wave that doubles the primitive cell. A point with * is interpolated, which is least sure for the lowest branches, and can make a real mode imaginary. At ζ = 0 the longitudinal modes have their shift for that direction.", "The values leave out spin–orbit coupling.", "The remaining notes are on the crystal's structure and ground state.", "A real form can lie above another if it is made at high pressure or temperature. DFT can also misrank two forms, as r²SCAN puts rutile above anatase, and hcp Co above bcc."], "caution": "The crystal's structure or ground state is in some doubt; see the notes after the results.", "values": {"has_imaginary_modes": false, "highest_frequency_cm-1": 443, "optical_frequencies_at_gamma_cm-1": [79, 103, 103, 107, 110, 111, 113, 113, 113, 114, 114, 120, 123, 123, 124, 142, 142, 156, 163, 163, 163, 324, 324, 324, 337, 337, 343, 349, 354, 359, 361, 376, 376, 380, 380, 381, 381, 384, 401, 401, 404, 415, 416, 417, 443], "frequencies_at_zone_boundary_cm-1": {"Z": [45, 45, 76, 76, 82, 82, 100, 100, 102, 102, 122, 122, 123, 123, 129, 129, 131, 131, 144, 144, 145, 145, 161, 161, 330, 330, 337, 337, 348, 348, 354, 354, 357, 357, 371, 371, 379, 379, 382, 382, 396, 396, 399, 399, 406, 406, 430, 430], "X": [54, 55, 70, 71, 78, 79, 95, 97, 100, 112, 113, 113, 117, 119, 123, 124, 133, 136, 136, 146, 155, 158, 160, 164, 318, 327, 337, 345, 351, 354, 357, 357, 358, 361, 363, 367, 371, 373, 380, 382, 388, 392, 402, 410, 411, 418, 426, 429], "M": [68, 74, 77, 77, 82, 82, 82, 86, 101, 102, 111, 119, 119, 120, 120, 120, 121, 136, 136, 149, 157, 159, 159, 161, 320, 333, 338, 338, 354, 360, 360, 360, 362, 362, 363, 366, 368, 378, 378, 388, 392, 392, 398, 400, 411, 412, 412, 440], "R": [69, 73, 75, 78, 83, 83, 85, 93, 103, 103, 110, 119, 121, 124, 127, 128, 134, 137, 137, 142, 147, 149, 156, 161, 334, 335, 337, 337, 342, 356, 358, 359, 361, 368, 368, 371, 372, 373, 382, 389, 390, 394, 398, 404, 406, 410, 418, 425], "A": [79, 79, 85, 85, 87, 87, 99, 99, 102, 102, 103, 103, 116, 116, 119, 119, 134, 134, 140, 140, 149, 149, 160, 160, 336, 336, 346, 346, 358, 358, 358, 358, 361, 361, 367, 367, 372, 372, 377, 377, 401, 401, 404, 404, 405, 405, 412, 412]}, "dispersion_cm-1": {"(ζ, 0, 0)": {"ζ = 0": [0, 0, 0, 79, 103, 103, 107, 110, 111, 113, 113, 114, 114, 115, 120, 123, 123, 124, 142, 142, 156, 163, 163, 163, 323, 323, 324, 337, 337, 343, 349, 354, 359, 361, 376, 376, 380, 380, 381, 383, 384, 401, 401, 404, 415, 416, 417, 443], "ζ = 1/4*": [30, 31, 57, 78, 91, 91, 94, 102, 106, 111, 112, 113, 114, 118, 123, 124, 126, 131, 144, 147, 157, 157, 161, 164, 319, 326, 333, 338, 345, 347, 351, 354, 358, 365, 372, 374, 375, 375, 381, 383, 386, 392, 403, 404, 413, 417, 423, 438], "ζ = 1/2": [54, 55, 70, 71, 78, 79, 95, 97, 100, 112, 113, 113, 117, 119, 123, 124, 133, 136, 136, 146, 155, 158, 160, 164, 318, 327, 337, 345, 351, 354, 357, 357, 358, 361, 363, 367, 371, 373, 380, 382, 388, 392, 402, 410, 411, 418, 426, 429]}, "(ζ, ζ, 0)": {"ζ = 0": [0, 0, 0, 79, 103, 103, 107, 110, 111, 113, 113, 114, 114, 115, 120, 123, 123, 124, 142, 142, 156, 163, 163, 163, 323, 323, 324, 337, 337, 343, 349, 354, 359, 361, 376, 376, 380, 380, 381, 383, 384, 401, 401, 404, 415, 416, 417, 443], "ζ = 1/4*": [41, 42, 74, 78, 78, 91, 94, 101, 102, 108, 108, 114, 115, 118, 119, 124, 128, 137, 139, 149, 156, 157, 161, 162, 318, 327, 338, 341, 349, 349, 353, 354, 355, 365, 370, 372, 372, 377, 380, 384, 388, 398, 400, 401, 409, 412, 426, 436], "ζ = 1/2": [68, 74, 77, 77, 82, 82, 82, 86, 101, 102, 111, 119, 119, 120, 120, 120, 121, 136, 136, 149, 157, 159, 159, 161, 320, 333, 338, 338, 354, 360, 360, 360, 362, 362, 363, 366, 368, 378, 378, 388, 392, 392, 398, 400, 411, 412, 412, 440]}, "(0, 0, ζ)": {"ζ = 0": [0, 0, 0, 79, 103, 103, 107, 110, 113, 113, 113, 113, 114, 114, 120, 123, 123, 124, 142, 142, 156, 163, 163, 163, 323, 323, 324, 337, 337, 343, 349, 354, 359, 361, 376, 376, 380, 380, 381, 381, 387, 401, 401, 404, 415, 416, 417, 443], "ζ = 1/4*": [27, 27, 58, 78, 92, 92, 101, 103, 103, 105, 115, 122, 122, 122, 122, 127, 127, 127, 143, 143, 153, 154, 162, 162, 325, 331, 331, 338, 338, 338, 352, 359, 359, 369, 369, 370, 379, 379, 383, 383, 385, 400, 400, 404, 412, 412, 421, 438], "ζ = 1/2": [45, 45, 76, 76, 82, 82, 100, 100, 102, 102, 122, 122, 123, 123, 129, 129, 131, 131, 144, 144, 145, 145, 161, 161, 330, 330, 337, 337, 348, 348, 354, 354, 357, 357, 371, 371, 379, 379, 382, 382, 396, 396, 399, 399, 406, 406, 430, 430]}}, "density_of_states": {"bin_width_cm-1": 25, "percent_of_modes": [0, 1, 4, 10, 16, 11, 7, 0, 0, 0, 0, 0, 1, 10, 16, 11, 10, 2]}, "mean_frequency_cm-1": 244, "mean_frequency_by_element_cm-1": {"Pt": 128, "S": 359}, "debye_temperature_of_the_mean_frequency_K": 468, "widest_gap_cm-1": 154, "branch_groups": [{"branches": 24, "range_cm-1": [0, 164], "kinetic_energy_percent": {"Pt": 94}}, {"branches": 24, "range_cm-1": [318, 443], "kinetic_energy_percent": {"S": 94}}], "zero_point_energy_meV_per_atom": 45.3, "vibrational_free_energy_meV_per_atom": {"50 K": 45, "100 K": 42, "200 K": 27, "298 K": 3, "600 K": -111, "1000 K": -319}, "vibrational_entropy_J_per_K_mol_atoms": {"50 K": 2.8, "100 K": 8.7, "200 K": 19.3, "298 K": 27.5, "600 K": 43.6, "1000 K": 56.1}, "isochoric_heat_capacity_J_per_K_mol_atoms": {"50 K": 5.7, "100 K": 11.7, "200 K": 18.8, "298 K": 21.7, "600 K": 24.1, "1000 K": 24.6}, "isochoric_specific_heat_at_298_K_J_per_g_K": 0.191, "mean_on_site_force_constant_N_per_m": {"Pt": 237, "S": 253}, "rms_displacement_along_one_axis_at_298_K_Å": {"Pt": 0.064, "S": 0.065}, "rms_displacement_along_one_axis_at_0_K_Å": {"Pt": 0.028, "S": 0.041}, "rms_displacement_by_axis_at_298_K_Å": {"Pt": {"c": 0.063, "perpendicular to c": 0.065}, "S": {"c": 0.063, "perpendicular to c": 0.066}}}, "measured": ["Measured on PtS (P42/mmc): heat capacity 43.4 J/(mol K) (298.15 K).", "Measured on PtS (cooperite (B17), P42/mmc): heat capacity 43.4 J/(mol K) (298 K).", "Measured on PtS (P42/mmc): standard entropy 55.06 J/(mol K) (298 K).", "Measured on PtS (cooperite, P42/mmc): standard entropy 55.1 J/(mol K) (298.15 K).", "Measured on PtS (cooperite, P42/mmc): standard entropy 55.1 J/(mol K), or 27.6 J/(K·mol of atoms) (298.15 K)."], "structure": {"cell": {"a": 6.45, "c": 6.616}, "sites": [["Pt", "2c", 0, 0.5, 0], ["Pt", "2e", 0, 0, 0.25], ["Pt", "4j", 0.4709, 0.2556, 0], ["S", "8k", 0.1937, 0.3072, 0.2269]], "relaxed_in": "r²SCAN", "starting_structure": "a calculated one from the Materials Project"}, "ground_state": {"method": "r²SCAN", "program": "dft", "energy_above_hull_meV_per_atom": 36, "magnetic_order": "none"}, "notes_on_the_results": {"notes": ["The optical frequencies at Γ are without the shift of the longitudinal modes, which takes none above the highest.", "The zone's boundary is listed only where a wave doubles the cell. The softest mode there has 82% of its kinetic energy on Pt and 18% on S, and moves the atoms mostly perpendicular to c.", "The remaining notes are on the crystal's structure and ground state.", "The crystal lies 36 meV per atom above another structure of this formula, a measured one (COD 1011334) in space group P4_2/mmc.", "In r²SCAN, a gap as narrow as this crystal's is often half the real one, or less."]}, "run_times": {"this_property": ["r²SCAN single point, 66 runs: from 11 s (16 atoms, 256 k-points) to 92 s (32 atoms, 128 k-points) on 16 vCPUs (AMD EPYC), summing to 68 min.", "r²SCAN DFPT permittivity and Born charges with their ground state (16 atoms, 128 k-points, further k-points of its own for the field's response): 70 s on 16 vCPUs (AMD EPYC).", "phonopy, phonon spectrum and thermal properties from given force constants (16 atoms): 6 s on 4 vCPUs (Intel Xeon).", "phonopy, phonon density of states from given force constants (16 atoms): 2 s on 4 vCPUs (Intel Xeon).", "phonopy, phonon dispersion from given force constants (16 atoms): 2 s on 4 vCPUs (Intel Xeon).", "Together these used 19 vCPU-hours."]}}